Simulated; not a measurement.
{"fragment": "Ta(NH3)F2", "formula": "TaH3NF2", "face": "ε-TaN(10-11)", "about": "Part of a network of reactions for the thermal atomic layer deposition of TaN on itself. The slab was cut from the crystal at rev-vdW-DF2's lattice (a = 5.210, c = 2.913 Å), and is 9.2 Å thick, with its lowest 58% of atoms held and N outermost. In rev-vdW-DF2 it had the lowest surface energy of 12 endings with the film's own formula, of 4 low-index faces that aren't polar, each in its smallest cell. In rev-vdW-DF2's tests of this slab with Cl, CO and an adatom, a finer k-mesh than the energies' moved an energy of adsorption by up to 0.02 eV (0.7%), a wider cell (where the site was the same) by 0.006 eV (0.3%), and more held layers by 0.03 eV (1.1%), where the percentages are of those energies' mean size. Vibrations are taken on a rigid slab, so by the reduced mass the stretch of a bond to one of its N, other than H's, can be a quarter or more too low. The film is taken to be this form of the crystal, though it may grow in another, or be amorphous.", "method": "Plane-wave PAW DFT. rev-vdW-DF2 made the structures and vibrations, from starts that learned potentials proposed, and r²SCAN+rVV10, optB88-vdW and RPBE are single points on those structures. optB88-vdW is close kin to rev-vdW-DF2, so their agreement shows little, and RPBE has no dispersion, so it binds large fragments too weakly. A star marks what is adsorbed. Each fragment is alone in its cell on a clean face, where a film that grows is crowded and rough. Energies are electronic, with no zero-point energy unless they say so. The slab is Ta48N48, with its lowest 56 atoms held, in a cell of 1.12 nm² by 25 Å, with a dipole correction. Its k-mesh is 2×2 shifted for structures and 3×3 shifted for energies, which are extrapolated from a Gaussian smearing of 0.2 eV. Each energy had a search for lower electronic states. rev-vdW-DF2's also tested for a magnet, and the other methods have spin only where it found one. Free molecules and solids were relaxed in rev-vdW-DF2 too, in cells and meshes of their own, and each method has one cutoff for them and the slab. Atoms count as bonded within 1.22 times the sum of their covalent radii plus 0.1 Å, and hollows of different stacking aren't told apart. Wavenumbers are with the slab held still, so by the reduced mass the stretch of a bond to one of its atoms is too low, by up to about half where that atom is much the lighter.", "search": "The learned potential PET-MAD relaxed 112 starts, which were made by docking it at random sites. It then tried 64 changes to the lowest. Another learned potential relaxed 144 more starts. DFT relaxed 3 of the proposed structures.", "known_errors": ["Against 9 binding energies of H, O and small molecules on Ru, Rh and Ir, derived from measurements, the mean absolute error was 0.33 eV (29% of the mean size) in rev-vdW-DF2, 0.49 (43%) in r²SCAN+rVV10, 0.33 (29%) in optB88-vdW and 0.29 (25%) in RPBE. In rev-vdW-DF2, all of them were too strong. RPBE's error is mostly that of NH₃ and two alkanes, which it binds too weakly or not at all. In rev-vdW-DF2, 7 differences between them of over 0.2 eV (0.61 on average) were 25% off, and 100% had the right sign. So rev-vdW-DF2 missed our pass mark (0.2 eV and 25%, with differences under 50% off and 85% right in sign). Trends between faces are barely tested. No measured case had a halogen, a precursor or a large ligand, or was on Mo or a compound.", "In all 26 whole reactions that were checked against tabulated enthalpies (of metal halides, carbonyls and RuO₄), all four methods put the way from the gaseous precursor to the film too far uphill, by a mean 1.6 to 1.9 eV a molecule (47% to 57% of the mean size). Their spread doesn't show this error, and how it's shared among the steps is unknown.", "A random 75 early fragments were searched again, about three times as hard and from another seed. In rev-vdW-DF2 that found a state over 0.1 eV lower (3% of a mean formation energy) in 6 of them, by at most 0.8 eV. The larger ones among them had had about 50 to 65 starts on PET-MAD, where later ones have 112."], "first_starts_that_became_something_else_on_PET-MAD": {"Ta(NH3)F* + F*": 10, "TaF2* + NH3*": 6, "Ta(NH2)F2* + H*": 2}, "formation_energy_eV": {"reaction": "Ta(solid) + 2 HF(g) + NH3(g) → Ta(NH3)F2* + H2(g)", "rev-vdW-DF2": -4.91, "r²SCAN+rVV10": -5.37, "optB88-vdW": -5.16, "RPBE": -3.85, "range": "1.52 eV, 32% of their mean size (0.46 eV without RPBE)", "signs": "agree"}, "in_rev-vdW-DF2": {"bonded": "Ta to 2 N and 4 Ta; F to 1 Ta", "bonds_to_the_slab_Å": {"Ta1–N(s)": [1.97, 2.16], "Ta1–Ta(s)": [2.84, 3.07, 3.12, 3.56], "F2–Ta(s)": [2.08]}, "own_bonds_Å": {"Ta1–F2": 2.15, "Ta1–F3": 1.92, "Ta1–N4": 2.34, "N4–H5": 1.03, "N4–H6": 1.03, "N4–H7": 1.03}, "bader_charge_e": 0.55, "bader_charges_e": {"Ta1": 1.91, "F2": -0.74, "F3": -0.69, "N4": -1.12, "H5": 0.39, "H6": 0.41, "H7": 0.39}, "work_function_eV": {"clean": 4.28, "with_it": 4.03}, "d_band_centre_of_the_bonded_atoms_when_clean_eV": 0.95, "largest_move_of_a_slab_atom_Å": 0.13, "wavenumbers_cm-1": "73 85 109 134 151 174 181 207 232 325 358 412 584 625 665 1215 1585 1595 3238 3353 3412", "poses_and_their_eV_above_it_on_the_structures_mesh": [["Ta to 2 N and 4 Ta; F to 1 Ta", 0.0], ["Ta to 2 N and 4 Ta; F to 1 Ta", 0.08], ["Ta to 1 N and 4 Ta; F to 1 Ta (×2)", 0.51]], "structure_Å": "Ta1 0.00 0.00 1.10; F2 2.06 0.46 1.53; F3 -0.30 -0.70 2.86; N4 0.04 2.02 2.27; H5 -0.41 1.82 3.17; H6 -0.44 2.83 1.84; H7 1.01 2.30 2.46; Ta(s) -1.55 0.30 -1.26; Ta(s) 0.42 2.91 -0.91; Ta(s) 0.46 -2.37 -0.87; N(s) 0.52 0.87 -0.80; Ta(s) 2.63 0.21 -0.46; N(s) -1.07 -1.32 0.12"}, "run_times": ["a search for a fragment's poses with the learned potential PET-MAD (103 atoms): 498 s on 16 vCPUs (AMD EPYC).", "relaxations with a learned potential, and not DFT (103 atoms): 36 s on one shared H100.", "rev-vdW-DF2 relaxation of a slab, 4 runs (96 to 103 atoms): 72 to 342 s each on 16 vCPUs (AMD EPYC, Intel Xeon).", "rev-vdW-DF2 single point on a slab, with a search for lower electronic states, 3 runs (96 to 103 atoms): 51 to 1,028 s each on 16 vCPUs (Intel Xeon).", "r²SCAN+rVV10 single point on a slab, with a search for lower electronic states, 2 runs (96 to 103 atoms): 353 to 514 s each on 16 vCPUs (AMD EPYC, Intel Xeon).", "optB88-vdW single point on a slab, with a search for lower electronic states, 2 runs (96 to 103 atoms): 78 to 106 s each on 16 vCPUs (AMD EPYC).", "RPBE single point on a slab, with a search for lower electronic states, 2 runs (96 to 103 atoms): 139 to 153 s each on 16 vCPUs (Intel Xeon).", "rev-vdW-DF2 force constants of an adsorbate by finite differences in the DFT code, 2 runs (103 atoms): 612 to 1,451 s each on 16 vCPUs (AMD EPYC, Intel Xeon)."]}